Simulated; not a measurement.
{"formula": "Mo5CrSi2", "space_group": "P-4m2", "property": "electric field gradients and quadrupole couplings", "method": {"name": "r²SCAN", "program": "dft", "known_error": "In our tests on 74 crystals, none a known magnet or with a U, 83 quadrupole couplings lay typically 10% from the measured ones, but small ones can be far off, and in four salts with nearly degenerate d orbitals Fe's Mössbauer splittings were mostly 1.6 to 3 times too large."}, "notes": ["The gradients are for atoms at rest. Vzz is the tensor's principal value of largest size. A coupling is the size of eQVzz/h, for the isotope's tabulated quadrupole moment Q (Stone, IAEA, INDC(NDS)-0833, 2021). A site's number counts its element's sites in the structure's order.", "The gradients are those of the magnetic state, whose order, uneven filling of the orbitals or slight distortion can give a site a gradient or an asymmetry that the structure's symmetry forbids. Where it makes a site's atoms differ, the largest is given. An NQR line leaves out the hyperfine field of that order, which would split it.", "The remaining notes are on the crystal's structure and ground state.", "r²SCAN puts the magnetic metals Cr, Fe and Co too low in energy beside many of their compounds, so one that has been made can seem unstable, most of all where that element is among its competing phases.", "r²SCAN can give a metal moments that are too large, or that the real one lacks, and can choose the wrong order."], "caution": "Some of these results are doubtful; see the notes after them.", "structure": {"cell": {"a": 4.866, "c": 4.782}, "sites": [["Mo", "1a", 0, 0, 0], ["Mo", "4k", 0.2485, 0.5, 0.2494], ["Cr", "1d", 0, 0, 0.5], ["Si", "2g", 0, 0.5, 0.7435]], "relaxed_in": "r²SCAN", "starting_structure": "a calculated one from the Open Quantum Materials Database"}, "values": {"sites": {"Mo1": {"Vzz_1e21_V_per_m2": 6.06, "asymmetry": 0.0, "isotope": "95Mo", "quadrupole_coupling_size_MHz": 3.22, "highest_NQR_line_MHz": 0.967}, "Mo2": {"Vzz_1e21_V_per_m2": 5.26, "asymmetry": 0.56, "isotope": "95Mo", "quadrupole_coupling_size_MHz": 2.8, "highest_NQR_line_MHz": 0.795}, "Cr": {"Vzz_1e21_V_per_m2": -0.18, "asymmetry": 0.0, "Vzz_axis": "along c (towards a neighbouring Mo)", "isotope": "53Cr", "quadrupole_coupling_size_MHz": 0.644, "highest_NQR_line_MHz": 0.322}, "Si": {"Vzz_1e21_V_per_m2": 0.82, "asymmetry": 0.72}}}, "ground_state": {"method": "r²SCAN", "program": "dft", "energy_above_hull_meV_per_atom": 41, "magnetic_order": "ferromagnetic"}, "notes_on_the_results": {"notes": ["By Löwdin's projections, Cr's d orbitals hold 5.20 electrons, and dxy + dx²−y² − (dxz + dyz)/2 − dz² is +0.02, with z along the axis of Vzz. These counts move charge from anions to cations, so they compare only between sites with like neighbours, and to about 0.03 electron. A positive imbalance makes Vzz more positive, but uneven p orbitals, which aren't counted, often outweigh it.", "At Mo1, Mo2 and Si, a coarser mesh of k-points may change the gradient by up to a quarter, or by 0.04 × 10²¹ V/m² where it is small."]}, "run_times": {"this_property": ["r²SCAN single point with electric field gradients, 2 runs (8 atoms, spin-polarised): 60 s (1,694 k-points) and 1.7 min (3,528 k-points) on 16 vCPUs (AMD EPYC).", "r²SCAN single point (8 atoms, 768 k-points, spin-polarised): 2.2 min on 4 vCPUs (AMD EPYC).", "Together these used 52 vCPU-minutes."]}}